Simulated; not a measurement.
{"formula": "LiMgPO4", "space_group": "Pnma", "property": "infrared spectrum", "method": {"name": "r²SCAN, from the harmonic vibrations at Γ and the Born charges", "program": "dft", "known_error": "In our tests of r²SCAN on 200 measured infrared and Raman lines of 41 crystals, half of the frequencies were within 1.6% and nine in ten within 7%, soft ones worst, but no intensity was compared with a measurement."}, "notes": ["By symmetry, the optical modes are 11Ag + 7B1g + 11B2g + 7B3g, seen in Raman spectra alone; 13B1u + 9B2u + 13B3u, seen in infrared spectra alone; and 10Au, seen in neither.", "Only a few kinds of bond are examined in naming a mode's motion, so it may also stretch others.", "The lines are at their harmonic, transverse frequencies. Stability away from Γ wasn't calculated. Intensities are areas, averaged over directions and for a mole of the formula as it's written. A relative one has the largest as 100, and is null where symmetry forbids the line. Brackets give the direction of the field that is absorbed. Only the main shares of the kinetic energy are given.", "The remaining notes are on the crystal's structure and ground state.", "The gap in r²SCAN is typically 20 to 30% too narrow, by our tests."], "caution": "Some of these results are doubtful; see the notes after them.", "values": {"infrared_active_lines": 35, "strongest_line_cm-1": 968, "its_intensity_km_per_mol": 743, "total_intensity_km_per_mol": 4105, "highest_polar_longitudinal_frequency_cm-1": 1191, "lines": [{"frequency_cm-1": 122, "symmetry": "Au", "relative_intensity": null, "raman_active": false, "kinetic_energy": "O 49%, P 28%", "motion": "shifts PO₄ groups"}, {"frequency_cm-1": 127, "symmetry": "Ag", "relative_intensity": null, "raman_active": true, "kinetic_energy": "O 55%, Mg 25%, P 20%", "motion": "shifts PO₄ groups"}, {"frequency_cm-1": 142, "symmetry": "B3g", "relative_intensity": null, "raman_active": true, "kinetic_energy": "O 66%, Mg 24%"}, {"frequency_cm-1": 162, "symmetry": "B3u (∥ a)", "relative_intensity": 0, "raman_active": false, "kinetic_energy": "O 54%, P 31%", "motion": "shifts PO₄ groups"}, {"frequency_cm-1": 174, "symmetry": "B1g", "relative_intensity": null, "raman_active": true, "kinetic_energy": "O 87%", "motion": "turns PO₄ groups"}, {"frequency_cm-1": 189, "symmetry": "B2g", "relative_intensity": null, "raman_active": true, "kinetic_energy": "O 61%, P 29%", "motion": "shifts PO₄ groups"}, {"frequency_cm-1": 192, "symmetry": "B3g", "relative_intensity": null, "raman_active": true, "kinetic_energy": "O 71%, P 16%"}, {"frequency_cm-1": 203, "symmetry": "Au", "relative_intensity": null, "raman_active": false, "kinetic_energy": "Li 82%, O 15%"}, {"frequency_cm-1": 205, "symmetry": "B2u (∥ b)", "relative_intensity": 11, "raman_active": false, "kinetic_energy": "Li 90%"}, {"frequency_cm-1": 206, "symmetry": "Ag", "relative_intensity": null, "raman_active": true, "kinetic_energy": "O 49%, P 31%, Mg 20%", "motion": "shifts PO₄ groups"}, {"frequency_cm-1": 208, "symmetry": "B2g", "relative_intensity": null, "raman_active": true, "kinetic_energy": "O 44%, Mg 29%, P 28%", "motion": "shifts PO₄ groups"}, {"frequency_cm-1": 222, "symmetry": "B2u (∥ b)", "relative_intensity": 0, "raman_active": false, "kinetic_energy": "Li 83%"}, {"frequency_cm-1": 222, "symmetry": "Au", "relative_intensity": null, "raman_active": false, "kinetic_energy": "Li 50%, O 43%"}, {"frequency_cm-1": 223, "symmetry": "B1u (∥ c)", "relative_intensity": 0, "raman_active": false, "kinetic_energy": "O 56%, P 26%", "motion": "shifts PO₄ groups"}, {"frequency_cm-1": 225, "symmetry": "B1g", "relative_intensity": null, "raman_active": true, "kinetic_energy": "O 55%, P 25%, Mg 20%"}, {"frequency_cm-1": 241, "symmetry": "B2u (∥ b)", "relative_intensity": 2, "raman_active": false, "kinetic_energy": "O 94%", "motion": "turns PO₄ groups"}, {"frequency_cm-1": 242, "symmetry": "Au", "relative_intensity": null, "raman_active": false, "kinetic_energy": "O 49%, Li 46%"}, {"frequency_cm-1": 246, "symmetry": "B1u (∥ c)", "relative_intensity": 0, "raman_active": false, "kinetic_energy": "O 49%, Mg 35%"}, {"frequency_cm-1": 258, "symmetry": "B3u (∥ a)", "relative_intensity": 9, "raman_active": false, "kinetic_energy": "Mg 43%, Li 32%, O 18%"}, {"frequency_cm-1": 269, "symmetry": "Au", "relative_intensity": null, "raman_active": false, "kinetic_energy": "O 64%, Mg 32%", "motion": "turns PO₄ groups"}, {"frequency_cm-1": 270, "symmetry": "B3u (∥ a)", "relative_intensity": 16, "raman_active": false, "kinetic_energy": "Li 64%, O 27%"}, {"frequency_cm-1": 271, "symmetry": "B2g", "relative_intensity": null, "raman_active": true, "kinetic_energy": "O 74%, Mg 22%", "motion": "turns PO₄ groups"}, {"frequency_cm-1": 272, "symmetry": "B1u (∥ c)", "relative_intensity": 9, "raman_active": false, "kinetic_energy": "Li 64%, O 24%"}, {"frequency_cm-1": 272, "symmetry": "B1g", "relative_intensity": null, "raman_active": true, "kinetic_energy": "O 75%, Mg 18%", "motion": "turns PO₄ groups"}, {"frequency_cm-1": 274, "symmetry": "Ag", "relative_intensity": null, "raman_active": true, "kinetic_energy": "O 63%, Mg 27%"}, {"frequency_cm-1": 282, "symmetry": "B3g", "relative_intensity": null, "raman_active": true, "kinetic_energy": "O 66%, Mg 28%"}, {"frequency_cm-1": 288, "symmetry": "B2u (∥ b)", "relative_intensity": 13, "raman_active": false, "kinetic_energy": "Mg 42%, O 35%, Li 20%"}, {"frequency_cm-1": 307, "symmetry": "Ag", "relative_intensity": null, "raman_active": true, "kinetic_energy": "O 55%, Mg 45%"}, {"frequency_cm-1": 308, "symmetry": "B1u (∥ c)", "relative_intensity": 18, "raman_active": false, "kinetic_energy": "Li 45%, Mg 43%"}, {"frequency_cm-1": 319, "symmetry": "B3u (∥ a)", "relative_intensity": 6, "raman_active": false, "kinetic_energy": "Mg 52%, O 38%"}, {"frequency_cm-1": 328, "symmetry": "B1u (∥ c)", "relative_intensity": 15, "raman_active": false, "kinetic_energy": "Mg 41%, Li 32%"}, {"frequency_cm-1": 344, "symmetry": "B3u (∥ a)", "relative_intensity": 5, "raman_active": false, "kinetic_energy": "Li 56%, O 33%"}, {"frequency_cm-1": 345, "symmetry": "B3g", "relative_intensity": null, "raman_active": true, "kinetic_energy": "O 69%, Mg 25%", "motion": "stretches Mg–O"}, {"frequency_cm-1": 348, "symmetry": "Ag", "relative_intensity": null, "raman_active": true, "kinetic_energy": "Mg 73%, O 19%", "motion": "stretches Mg–O"}, {"frequency_cm-1": 349, "symmetry": "B2g", "relative_intensity": null, "raman_active": true, "kinetic_energy": "O 50%, Mg 46%", "motion": "stretches Mg–O"}, {"frequency_cm-1": 361, "symmetry": "B1g", "relative_intensity": null, "raman_active": true, "kinetic_energy": "O 55%, Mg 45%"}, {"frequency_cm-1": 370, "symmetry": "B2u (∥ b)", "relative_intensity": 11, "raman_active": false, "kinetic_energy": "O 74%, Mg 21%", "motion": "turns PO₄ groups"}, {"frequency_cm-1": 381, "symmetry": "Au", "relative_intensity": null, "raman_active": false, "kinetic_energy": "O 45%, Mg 42%", "motion": "stretches Mg–O"}, {"frequency_cm-1": 386, "symmetry": "B1u (∥ c)", "relative_intensity": 33, "raman_active": false, "kinetic_energy": "Mg 36%, Li 33%, O 31%", "motion": "stretches Mg–O"}, {"frequency_cm-1": 395, "symmetry": "B3u (∥ a)", "relative_intensity": 36, "raman_active": false, "kinetic_energy": "Mg 55%, O 26%, Li 19%", "motion": "stretches Mg–O"}, {"frequency_cm-1": 409, "symmetry": "B2g", "relative_intensity": null, "raman_active": true, "kinetic_energy": "Mg 78%", "motion": "stretches Mg–O"}, {"frequency_cm-1": 423, "symmetry": "B2u (∥ b)", "relative_intensity": 25, "raman_active": false, "kinetic_energy": "Li 84%"}, {"frequency_cm-1": 423, "symmetry": "B1g", "relative_intensity": null, "raman_active": true, "kinetic_energy": "O 92%", "motion": "bends PO₄ groups"}, {"frequency_cm-1": 424, "symmetry": "Au", "relative_intensity": null, "raman_active": false, "kinetic_energy": "Li 77%, O 21%"}, {"frequency_cm-1": 449, "symmetry": "B3g", "relative_intensity": null, "raman_active": true, "kinetic_energy": "O 90%", "motion": "bends PO₄ groups"}, {"frequency_cm-1": 455, "symmetry": "Au", "relative_intensity": null, "raman_active": false, "kinetic_energy": "O 94%", "motion": "bends PO₄ groups"}, {"frequency_cm-1": 459, "symmetry": "Ag", "relative_intensity": null, "raman_active": true, "kinetic_energy": "O 91%", "motion": "bends PO₄ groups"}, {"frequency_cm-1": 460, "symmetry": "B2g", "relative_intensity": null, "raman_active": true, "kinetic_energy": "O 96%", "motion": "bends PO₄ groups"}, {"frequency_cm-1": 471, "symmetry": "B2u (∥ b)", "relative_intensity": 9, "raman_active": false, "kinetic_energy": "O 90%", "motion": "bends PO₄ groups"}, {"frequency_cm-1": 479, "symmetry": "B3u (∥ a)", "relative_intensity": 3, "raman_active": false, "kinetic_energy": "Li 81%"}, {"frequency_cm-1": 492, "symmetry": "B1u (∥ c)", "relative_intensity": 2, "raman_active": false, "kinetic_energy": "O 64%, Li 33%", "motion": "bends PO₄ groups"}, {"frequency_cm-1": 503, "symmetry": "B1u (∥ c)", "relative_intensity": 16, "raman_active": false, "kinetic_energy": "O 51%, Li 44%"}, {"frequency_cm-1": 510, "symmetry": "B3u (∥ a)", "relative_intensity": 1, "raman_active": false, "kinetic_energy": "O 95%", "motion": "bends PO₄ groups"}, {"frequency_cm-1": 545, "symmetry": "B2u (∥ b)", "relative_intensity": 9, "raman_active": false, "kinetic_energy": "O 66%, P 26%", "motion": "bends PO₄ groups"}, {"frequency_cm-1": 555, "symmetry": "Au", "relative_intensity": null, "raman_active": false, "kinetic_energy": "O 62%, P 21%", "motion": "bends PO₄ groups"}, {"frequency_cm-1": 583, "symmetry": "B3u (∥ a)", "relative_intensity": 7, "raman_active": false, "kinetic_energy": "O 67%, P 25%", "motion": "bends PO₄ groups"}, {"frequency_cm-1": 587, "symmetry": "B1u (∥ c)", "relative_intensity": 0, "raman_active": false, "kinetic_energy": "O 77%, P 15%", "motion": "bends PO₄ groups"}, {"frequency_cm-1": 588, "symmetry": "Ag", "relative_intensity": null, "raman_active": true, "kinetic_energy": "O 77%, P 22%", "motion": "bends PO₄ groups"}, {"frequency_cm-1": 594, "symmetry": "B3g", "relative_intensity": null, "raman_active": true, "kinetic_energy": "O 81%, P 19%", "motion": "bends PO₄ groups"}, {"frequency_cm-1": 600, "symmetry": "B1g", "relative_intensity": null, "raman_active": true, "kinetic_energy": "O 80%, P 15%", "motion": "bends PO₄ groups"}, {"frequency_cm-1": 620, "symmetry": "B2g", "relative_intensity": null, "raman_active": true, "kinetic_energy": "O 74%, P 15%", "motion": "bends PO₄ groups"}, {"frequency_cm-1": 639, "symmetry": "Ag", "relative_intensity": null, "raman_active": true, "kinetic_energy": "O 77%, P 23%", "motion": "bends PO₄ groups"}, {"frequency_cm-1": 645, "symmetry": "B1u (∥ c)", "relative_intensity": 10, "raman_active": false, "kinetic_energy": "O 65%, P 22%", "motion": "bends PO₄ groups"}, {"frequency_cm-1": 653, "symmetry": "B2g", "relative_intensity": null, "raman_active": true, "kinetic_energy": "O 78%, P 20%", "motion": "bends PO₄ groups"}, {"frequency_cm-1": 664, "symmetry": "B3u (∥ a)", "relative_intensity": 3, "raman_active": false, "kinetic_energy": "O 66%, P 20%", "motion": "bends PO₄ groups"}, {"frequency_cm-1": 948, "symmetry": "B3u (∥ a)", "relative_intensity": 1, "raman_active": false, "kinetic_energy": "O 99%", "motion": "stretches P–O symmetrically"}, {"frequency_cm-1": 949, "symmetry": "B1u (∥ c)", "relative_intensity": 0, "raman_active": false, "kinetic_energy": "O 99%", "motion": "stretches P–O symmetrically"}, {"frequency_cm-1": 952, "symmetry": "Ag", "relative_intensity": null, "raman_active": true, "kinetic_energy": "O 100%", "motion": "stretches P–O symmetrically"}, {"frequency_cm-1": 956, "symmetry": "B2g", "relative_intensity": null, "raman_active": true, "kinetic_energy": "O 98%", "motion": "stretches P–O symmetrically"}, {"frequency_cm-1": 968, "symmetry": "B2u (∥ b)", "relative_intensity": 100, "raman_active": false, "kinetic_energy": "O 59%, P 40%", "motion": "stretches P–O antisymmetrically"}, {"frequency_cm-1": 976, "symmetry": "B3g", "relative_intensity": null, "raman_active": true, "kinetic_energy": "O 57%, P 42%", "motion": "stretches P–O antisymmetrically"}, {"frequency_cm-1": 1014, "symmetry": "Au", "relative_intensity": null, "raman_active": false, "kinetic_energy": "O 57%, P 41%", "motion": "stretches P–O antisymmetrically"}, {"frequency_cm-1": 1024, "symmetry": "B1g", "relative_intensity": null, "raman_active": true, "kinetic_energy": "O 56%, P 43%", "motion": "stretches P–O antisymmetrically"}, {"frequency_cm-1": 1025, "symmetry": "Ag", "relative_intensity": null, "raman_active": true, "kinetic_energy": "O 57%, P 43%", "motion": "stretches P–O antisymmetrically"}, {"frequency_cm-1": 1041, "symmetry": "B2g", "relative_intensity": null, "raman_active": true, "kinetic_energy": "O 57%, P 43%", "motion": "stretches P–O antisymmetrically"}, {"frequency_cm-1": 1046, "symmetry": "B3u (∥ a)", "relative_intensity": 85, "raman_active": false, "kinetic_energy": "O 58%, P 40%", "motion": "stretches P–O antisymmetrically"}, {"frequency_cm-1": 1077, "symmetry": "Ag", "relative_intensity": null, "raman_active": true, "kinetic_energy": "O 58%, P 42%", "motion": "stretches P–O antisymmetrically"}, {"frequency_cm-1": 1080, "symmetry": "B1u (∥ c)", "relative_intensity": 86, "raman_active": false, "kinetic_energy": "O 56%, P 44%", "motion": "stretches P–O antisymmetrically"}, {"frequency_cm-1": 1090, "symmetry": "B2g", "relative_intensity": null, "raman_active": true, "kinetic_energy": "O 57%, P 43%", "motion": "stretches P–O antisymmetrically"}, {"frequency_cm-1": 1109, "symmetry": "B3u (∥ a)", "relative_intensity": 4, "raman_active": false, "kinetic_energy": "O 54%, P 45%", "motion": "stretches P–O antisymmetrically"}, {"frequency_cm-1": 1151, "symmetry": "B1u (∥ c)", "relative_intensity": 6, "raman_active": false, "kinetic_energy": "O 56%, P 42%", "motion": "stretches P–O antisymmetrically"}]}, "structure": {"cell": {"a": 10.118, "b": 5.891, "c": 4.679}, "sites": [["Li", "4a", 0, 0, 0], ["Mg", "4c", 0.2226, 0.25, 0.4821], ["P", "4c", 0.4057, 0.25, 0.9165], ["O", "4c", 0.0478, 0.25, 0.7012], ["O", "4c", 0.3996, 0.25, 0.242], ["O", "8d", 0.1658, 0.5432, 0.2791]], "relaxed_in": "r²SCAN", "starting_structure": "a measured one from the Crystallography Open Database"}, "ground_state": {"method": "r²SCAN", "program": "dft", "energy_above_hull_meV_per_atom": 0, "magnetic_order": "none"}, "notes_on_the_results": {"notes": ["The second strongest line, at 1080 cm⁻¹, is 86% as strong as the strongest, so a small error could make them change places.", "The Born charges, as means over directions and each element's atoms, are 1.08 for Li, 2.15 for Mg, 3.22 for P and −1.61 for O. A line's dipole needn't follow from the mean Born charges, since their principal values run from 0.79 to 1.31 for Li and from −2.35 to −1.21 for O."]}, "run_times": {"this_property": ["r²SCAN DFPT Γ-point phonons, permittivity and Born charges with their ground state (28 atoms, 36 k-points, further k-points of its own for the field's response): 48 s on 16 vCPUs (AMD EPYC)."]}}